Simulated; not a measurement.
{"formula": "Sc2InN", "space_group": "P6_3/mmc", "property": "plasma frequency and Fermi velocity", "method": {"name": "r²SCAN", "program": "The DFT code and BoltzTraP2 26.3.1", "known_error": "In our tests on 28 metals, its plasma frequencies missed the measured ones by 13% in the median and were mostly too high, most of all in the magnets Fe and FeSn, at 1.7 and 2.6 times the measured."}, "notes": ["BoltzTraP2 interpolated the bands from 770 irreducible k-points. The sums over the Fermi surface are at 300 K, without spin–orbit coupling. The plasma frequency is Drude's, unscreened. All electrons are taken to have one mean free path λ, which isn't calculated. Correlations that make electrons heavier are left out."], "structure": {"cell": {"a": 3.267, "c": 14.837}, "sites": [["Sc", "4f", "1/3", "2/3", 0.5808], ["In", "2c", "1/3", "2/3", 0.25], ["N", "2a", 0, 0, 0]], "relaxed_in": "r²SCAN", "starting_structure": "a calculated one, made by putting other elements into a structure from the Materials Project or the Crystallography Open Database and relaxing it with the learned potential PET-OMat"}, "values": {"plasma_frequency_eV": 4.26, "rms_fermi_velocity_1e5_m_per_s": 4.66, "resistivity_times_mean_free_path_1e-16_ohm_m2": 13.6, "lowest_plasma_frequency_eV": 1.88, "highest_plasma_frequency_eV": 5.04, "resistivity_times_mean_free_path_along_best_axis_1e-16_ohm_m2": 9.9, "resistivity_times_mean_free_path_along_worst_axis_1e-16_ohm_m2": 53.7}, "ground_state": {"method": "r²SCAN", "program": "dft", "energy_above_hull_meV_per_atom": 40, "magnetic_order": "none"}, "notes_on_the_results": {"notes": ["The plasma frequency is 5.04 eV in the ab plane and 1.88 along c, with a root mean square of 4.26. On their own k-mesh, these sums have 0.55 states per eV and atom at the Fermi level.", "The resistivity times λ is 9.90 × 10⁻¹⁶ Ω m² in the ab plane and 53.7 along c, with a harmonic mean of 13.6."]}, "run_times": {"this_property": ["r²SCAN single point with band energies, 4 runs (8 atoms, 432 k-points): from 15 s (bands at 72 k-points) to 34 s (bands at 770 k-points) on 4 vCPUs, summing to 82 s.", "r²SCAN single point with band energies, 3 runs (8 atoms, 432 k-points, bands at 320 k-points): 7 to 13 s each on 16 vCPUs (AMD EPYC), summing to 29 s.", "BoltzTraP2, band interpolation and Boltzmann transport, 4 runs (8 atoms, 4 bands): from 4 s (72 irreducible k-points) to 9 s (770 irreducible k-points) on 4 vCPUs (AMD EPYC), summing to 24 s.", "Together these used 15 vCPU-minutes."]}}